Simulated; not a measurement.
{"property": "adsorption energy", "adsorbate": "pyridine", "adsorbate_name": "pyridine", "adsorbate_formula": "C5H5N", "surface": "bare Ru(10-10)", "definition": "The energy of the slab with one adsorbate, less those of the relaxed clean slab and the free adsorbate, so that a negative one means binding. It has no zero-point, thermal or spin–orbit term.", "method": "Plane-wave PAW DFT, with a dipole correction and Gaussian smearing of 0.2 eV, extrapolated to none. r²SCAN+rVV10 relaxed the slabs at a cutoff of 570 eV with a Γ-centred 3×3 mesh. rev-vdW-DF2 and vdW-DF2 each relaxed the lowest structure and its references again, with no search of its own (so a looser form may be lower in it) and with the slab scaled to its own lattice, at 510 eV (570 for vdW-DF2). The free adsorbate is in a box, at Γ with 0.01 eV of smearing, relaxed from a conformer that the learned potential OrbMol chose. The DFT code's cutoffs are the middle of a smooth edge, and its single points have its search for lower electronic states. The slab's runs have no spin, though r²SCAN+rVV10 would lower the clean one's free energy at this smearing by 0.22 eV by making it magnetic, which is probably an artefact.", "slab": "The slab was cut from the bulk crystal, with 8 atomic layers. The lowest 4 are held at the bulk's places. Its cell has 64 Ru, and one adsorbate on one side, which is 1.09 per nm².", "search": "The learned potential PET-MAD with D3 and another learned potential proposed poses from 240 starts and 64 further moves. DFT took a few steps in 10 trials, and went on to relax 2. The search was for the whole molecule, and didn't look for its reactions, whose products may lie much lower. Starts were put in contact, so a barrier may lie between the gas and a structure here.", "known_errors": "Against 16 measured energies of NH₃ and small organic molecules on Cu, Ag, Au and Pt, r²SCAN+rVV10 failed our check. It missed them by 0.22 eV on average (31% of their mean), always binding too strongly, and changes between like cases by 0.22 eV (42%). The other methods' errors in the energies were 11% in rev-vdW-DF2, 34% in vdW-DF2 and 55% in RPBE (4 cases). Against the RPA on its own structures, on Cu, Ru, Mo and TiN, r²SCAN+rVV10 bound molecules more strongly by 0.42 eV on average (44%, in 38 cases), and atoms and radicals by 0.45 eV (12%, in 17). rev-vdW-DF2 did so by 21% and 13%. In 70 random cases, two searches that were at least as thorough as this one differed by over 0.05 eV in five (by up to 1.2 eV, or about 50%), and in a sixth only one of them found a minimum with the molecule whole. So a lower structure is missed in a few per cent or more. In 25 cases, 1.3 to 2 times the area moved the energy by 0.02 eV on average (1%), and 0.19 at most. On ten metallic faces two more held layers moved CO's and O's energies by 0.06 eV on average (2%), and by 0.13 at most.", "adsorption_energy_eV": {"r²SCAN+rVV10": -3.25, "rev-vdW-DF2": -2.94, "vdW-DF2": -0.85}, "agreement": "The 3 functionals agree on the sign. They span 2.40 eV, or 74% of r²SCAN+rVV10's value.", "log10_of_the_desorption_rate_per_s": {"about": "Only an estimate, which takes the binding energy for the barrier. Its prefactor of 1e16 per second is assumed, and could be off by two or three powers of ten. Each 0.1 eV of error in the energy is about another, and r²SCAN+rVV10 mostly binds too strongly, so the true rate is probably higher, and may lie outside the range. A reaction may come first.", "150 °C": {"r²SCAN+rVV10": -23, "range_over_the_functionals": [-23, 6]}, "300 °C": {"r²SCAN+rVV10": -13, "range_over_the_functionals": [-13, 9]}}, "in_r²SCAN+rVV10": {"geometry": {"about": "A bond here is a distance within 0.4 Å of the sum of two covalent radii, or 0.3 Å with H.", "binding": "Its N is bonded to 2 Ru of the surface; 5 of its C are each bonded to 1 Ru of the surface.", "bonds_to_the_surface": {"adsorbate N (which had bonds to 2 C) to surface Ru": {"ang": [2.09, 2.13], "bond_index_ICOBI": [0.42, 0.41]}, "adsorbate C (which had bonds to 1 C, 1 H and 1 N) to surface Ru": {"ang": [2.16, 2.19], "bond_index_ICOBI": [0.56, 0.42]}, "adsorbate C (which had bonds to 2 C and 1 H) to surface Ru": {"ang": [2.19, 2.26, 2.27], "bond_index_ICOBI": [0.4, 0.38, 0.35]}}, "height_of_its_lowest_N_over_the_outermost_Ru_ang": 1.2, "its_most_changed_bonds_free_and_adsorbed_ang": {"C–N": [[1.334, 1.451], [1.334, 1.44]], "C–C": [[1.389, 1.498], [1.388, 1.445], [1.388, 1.434], [1.389, 1.422]], "C–H": [[1.086, 1.107], [1.083, 1.087], [1.083, 1.084], [1.086, 1.085]]}, "largest_move_in_the_slab_but_for_H_ang": {"Ru": 0.14}, "shortest_distance_to_its_periodic_images_ang": 5.68}, "parts_of_the_energy_eV": {"straining_the_slab": 0.32, "straining_the_adsorbate": 3.4, "between_its_periodic_images_without_the_slab": 0.01, "joining_the_two_in_those_shapes": -6.98}, "rVV10's_term_within_the_whole_eV": -0.74, "bader_charges_e": {"net_on_the_adsorbate's_atoms": -0.81, "at_its_closest_bonds_before_and_after": {"adsorbate N (which had bonds to 2 C)": [-1.24, -1.09], "adsorbate C (which had bonds to 1 C, 1 H and 1 N)": [0.58, 0.18], "adsorbate C (which had bonds to 2 C and 1 H)": [-0.01, -0.11], "surface Ru": [-0.02, 0.24]}}, "dipole_of_the_free_adsorbate_debye": 2.27, "work_function_clean_and_covered_eV": [4.83, 4.08], "d_band_centre_of_the_clean_site_from_the_fermi_level_eV": {"Ru": -1.82}, "structure": {"about": "In Å, from the slab's nearest atom, with z along the outward normal.", "cell_ang": [[10.788, 0.0, 0.0], [-5.394, 8.504, 0.0], [0.0, 0.0, 29.0]], "adsorbate": ["C -0.93 -1.78 2.93", "C -1.63 -0.59 2.55", "C -0.89 0.69 2.35", "N 0.49 0.49 1.97", "C 1.23 -0.64 2.47", "C 0.51 -1.78 2.93", "H -1.45 -2.55 3.50", "H -2.65 -0.48 2.91", "H -1.02 1.41 3.18", "H 2.21 -0.41 2.88", "H 1.03 -2.51 3.55"], "nearest_atoms_of_the_slab": ["Ru 0.00 0.00 0.00", "Ru 1.28 2.08 0.80", "Ru -1.41 2.10 0.79", "Ru -1.43 -2.03 0.82", "Ru 1.33 -2.09 0.84", "Ru -2.79 0.00 0.04", "Ru 2.73 -0.01 0.02", "Ru -4.13 -2.18 0.73", "Ru 4.03 -2.18 0.73", "Ru -4.13 2.13 0.73", "Ru 4.02 2.13 0.75", "Ru -0.06 -4.27 0.06", "Ru -0.06 2.11 -1.49"]}}, "as_the_other_functionals_relaxed_it": {"rev-vdW-DF2": {"lattice_longer_by_percent": 0.5, "bond_from_its_N_to_Ru_ang": 2.1}, "vdW-DF2": {"lattice_longer_by_percent": 3.6, "bond_from_its_N_to_Ru_ang": 2.18}}, "orbital_levels_from_the_vacuum_eV": {"about": "An empty level within 1.2 eV of the vacuum is left out.", "r²SCAN+rVV10": {"free_adsorbate": {"highest_filled": -6.22, "lowest_empty": -1.66}}}, "runs_below": "They are those on the slab with its adsorbate, and any that ran out of memory. The references' had like inputs, and are left out with their warnings. The first steps were stopped after six on purpose, which the DFT code can call a failure.", "run_times": ["relaxations with a learned potential, and not DFT (75 atoms): 20 s on one shared H100.", "search for poses with the learned potential PET-MAD-S 1.6.0 and D3 (75 atoms): 949 s on 16 vCPUs (AMD EPYC).", "r²SCAN+rVV10 first steps from several poses in the DFT code, 3 runs (75 atoms): 1,139 to 3,879 s each on 8 vCPUs (Intel Xeon).", "r²SCAN+rVV10 relaxation (75 atoms): 884 s on 8 vCPUs (Intel Xeon).", "run in the DFT code that needed more memory: 1,407 s on 8 vCPUs (Intel Xeon).", "r²SCAN+rVV10 single point (75 atoms): 436 s on 16 vCPUs (Intel Xeon).", "rev-vdW-DF2 relaxation (75 atoms): 314 s on 8 vCPUs (AMD EPYC).", "rev-vdW-DF2 single point (75 atoms): 100 s on 8 vCPUs (AMD EPYC).", "vdW-DF2 relaxation (75 atoms): 389 s on 8 vCPUs (Intel Xeon).", "vdW-DF2 single point (75 atoms): 354 s on 8 vCPUs (Intel Xeon)."]}